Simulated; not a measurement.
{"material": "amorphous As₁₇Se₈₃", "family": "selector and phase-change alloys", "design": {"base": "Se", "second": "As", "second_percent": 17, "third": null, "third_percent": 0, "fourth": null, "fourth_percent": 0}, "nominal_atomic_percent": {"As": 17.0, "Se": 83.0}, "method": "One cell of this glass, which learned potentials quenched from the melt and DFT then relaxed. One cell's values scatter about the glass's. The melts were cooled under a load, which was chosen to bring six trial glasses near their measured densities. So fast a quench leaves more disorder than a real glass has, and the composition may really crystallise or unmix. VASP then calculated the cells in r²SCAN+rVV10 at one k-point, without spin. A cell counts as relaxed if no force is over 0.15 eV/Å. A learned potential proposes how the ions follow a strain or a field, and directions in which it slides are pinned. That can leave one cell's modulus a fifth too high. The moduli are Voigt's averages, an upper bound. Neighbours are counted within 0.4 Å of the sum of their covalent radii but not across four-membered rings, and their means are over the atoms. The mean bond length averages each kind of bond's median. The formation energy is from the elements' crystals and molecules, whose runs had their own cutoff and k-meshes, with no correction. The electrons' responses are plain r²SCAN's. The spectrum is of independent electrons on a finer mesh, with the empty bands raised by HSE06's shift. Tauc's line is fitted where α is 100,000 to 400,000 per cm. The index is at 1550 nm, from that spectrum alone. The index leaves out the defects' absorption, below the Tauc gap or under 0.25 eV in r²SCAN. A nearly gapless cell's index can be a fifth from the others'.", "check_against_measurements": {"summary": "Against measurements on chalcogenide films and glasses, this method's mean error, and its root-mean-square error in a change, were: density 3% low and 4% (32 cases, and 1 with no value); Young's modulus 14% low and 20% (32 cases); index 7% high and 11% (18 cases); dielectric constant κ 4% high and 24% (8 cases, and 2 with no value); Tauc gap 22% low and 29% (27 cases). Over amorphous materials of all sorts, they were 1% high and 2% for 50 bond lengths, and 1% high and 13% for 53 coordination numbers. Between like materials the Tauc gap did no better than predicting no change. There were too few cases to judge dielectric constant κ. No formation energy or thermal conductivity was compared.", "properties": {"density": {"bar": "met", "least_change_taken_as_resolved": "10%"}, "Young's modulus": {"bar": "missed, with an error in a change of 20%, against a bar of 13% and 44% for predicting no change", "least_change_taken_as_resolved": "22%"}, "refractive index": {"bar": "missed, with an error in a change of 11%, against a bar of 3.5% and 22% for predicting no change", "least_change_taken_as_resolved": "13%"}, "mean bond length": {"bar": "missed, with an error in a change of 2.7% among films, against a bar of 2% and 22% for predicting no change", "least_change_taken_as_resolved": "4%"}, "mean coordination number": {"bar": "missed, with an error in a change of 13% (15% among films), against a bar of 10% and 69% for predicting no change", "least_change_taken_as_resolved": "17%"}}, "failed": {"Tauc gap, between like materials": "an error in a change of 29%, against a bar of 9% and 24% for predicting no change"}}, "atoms_in_the_cell": {"As": 18, "Se": 85}, "density_g_per_cm3": 4.326, "youngs_modulus_gpa": 10.543, "mean_coordination": 2.194, "mean_bond_length_angstrom": 2.393, "formation_energy_ev_per_atom": 0.043, "static_dielectric_constant": 9.675, "refractive_index": 2.785, "tauc_gap_ev": 1.439, "bulk_modulus_gpa": 11.849, "shear_modulus_gpa": 3.9, "electronic_dielectric_constant": 7.467, "hse06_gap_between_levels_at_gamma_ev": 1.604, "failures": [], "structure_from_the_learned_potential": {"cubic_cell_side_angstrom": 14.518, "positions_angstrom": {"As": [[3.418, 3.631, 4.26], [9.821, 13.9, 6.727], [2.642, 13.879, 7.837], [4.79, 11.68, 13.261], [7.984, 5.729, 10.222], [4.374, 5.973, 6.945], [8.368, 8.52, 1.541], [14.359, 1.717, 13.811], [2.634, 7.643, 14.154], [12.937, 7.025, 12.018], [10.707, 13.134, 1.57], [9.459, 9.567, 8.45], [11.062, 1.621, 13.368], [3.549, 14.389, 4.709], [8.131, 1.041, 3.762], [10.116, 3.955, 1.713], [10.365, 3.215, 7.237], [1.086, 4.87, 12.689]], "Se": [[1.659, 10.789, 0.577], [5.525, 14.142, 10.413], [7.5, 0.204, 1.54], [13.939, 11.48, 11.696], [7.225, 8.697, 8.13], [7.831, 4.455, 1.055], [1.032, 6.008, 2.281], [7.081, 4.289, 8.445], [10.261, 4.59, 12.815], [4.818, 8.535, 13.706], [9.04, 3.983, 5.479], [12.716, 8.288, 3.215], [8.529, 10.27, 5.277], [14.046, 9.257, 9.081], [7.865, 0.682, 7.403], [10.389, 8.338, 10.284], [3.808, 0.674, 2.398], [9.206, 13.455, 4.412], [8.626, 11.541, 9.554], [13.844, 3.962, 8.437], [7.819, 10.852, 1.418], [1.998, 1.455, 12.811], [12.905, 13.402, 4.403], [14.172, 2.431, 4.38], [14.426, 6.908, 4.105], [5.89, 7.953, 4.092], [10.177, 1.755, 2.605], [1.001, 2.632, 7.5], [6.337, 13.44, 7.103], [0.929, 2.88, 1.063], [2.598, 10.306, 4.282], [3.307, 5.46, 13.307], [3.588, 5.918, 9.253], [2.48, 12.39, 13.64], [3.869, 8.339, 6.846], [11.905, 13.718, 13.919], [12.509, 11.949, 2.616], [3.236, 0.195, 9.993], [12.587, 10.318, 13.272], [8.855, 0.756, 13.018], [9.938, 11.169, 0.417], [11.584, 6.854, 1.816], [13.503, 3.363, 2.303], [5.641, 4.602, 4.22], [12.346, 4.502, 6.681], [0.545, 6.488, 10.998], [9.134, 11.307, 11.851], [7.937, 6.913, 6.847], [8.708, 0.606, 10.652], [12.73, 8.248, 7.496], [14.078, 14.066, 0.286], [6.559, 5.119, 12.061], [10.553, 5.363, 3.605], [0.485, 0.381, 8.262], [5.109, 3.374, 9.379], [0.282, 11.989, 6.552], [12.812, 11.246, 9.706], [6.119, 7.669, 1.723], [10.775, 14.089, 10.322], [9.164, 8.143, 5.018], [3.873, 1.908, 5.934], [2.388, 5.168, 5.785], [2.592, 8.14, 8.831], [1.606, 3.093, 11.151], [11.361, 6.775, 8.802], [11.427, 1.12, 6.515], [5.452, 13.977, 12.746], [0.313, 0.255, 3.954], [4.139, 8.694, 11.365], [5.837, 13.43, 4.803], [6.082, 10.188, 4.47], [2.97, 7.349, 1.997], [6.363, 3.244, 2.368], [5.998, 2.911, 11.508], [0.509, 10.004, 5.377], [12.612, 4.861, 13.091], [2.239, 11.898, 2.666], [12.045, 1.399, 11.163], [1.836, 11.68, 8.372], [8.743, 8.027, 13.677], [4.711, 10.977, 10.954], [13.641, 8.339, 13.929], [7.562, 9.603, 12.412], [5.41, 13.621, 1.698], [9.842, 4.19, 10.513]]}}, "structure_relaxed_by_dft": {"cubic_cell_side_angstrom": 14.572, "positions_angstrom": {"As": [[3.598, 3.69, 4.347], [9.882, 13.959, 6.827], [2.73, 13.973, 7.936], [4.702, 11.846, 13.491], [7.983, 5.844, 10.37], [4.464, 6.054, 7.051], [8.385, 8.493, 1.481], [14.505, 1.679, 13.675], [2.607, 7.653, 14.469], [12.915, 7.094, 11.903], [10.806, 13.076, 1.536], [9.543, 9.723, 8.417], [11.101, 1.606, 13.402], [3.619, 14.565, 4.917], [8.154, 0.987, 3.746], [10.11, 3.966, 1.771], [10.546, 3.142, 7.263], [1.08, 5.026, 12.568]], "Se": [[1.561, 10.881, 0.698], [5.426, 14.387, 10.665], [7.465, 0.025, 1.59], [14.012, 11.651, 11.56], [7.34, 8.774, 8.099], [7.856, 4.411, 1.004], [0.971, 5.833, 2.369], [7.277, 4.323, 8.547], [10.368, 4.515, 12.894], [4.726, 8.691, 13.933], [9.083, 3.724, 5.527], [12.765, 8.251, 3.173], [8.652, 10.308, 5.171], [14.081, 9.344, 9.071], [7.979, 0.752, 7.508], [10.496, 8.498, 10.267], [3.909, 0.709, 2.554], [9.252, 13.512, 4.503], [8.498, 11.574, 9.606], [13.948, 3.981, 8.368], [7.858, 10.836, 1.338], [2.247, 1.726, 12.95], [12.989, 13.391, 4.357], [14.276, 2.328, 4.256], [14.413, 6.858, 4.138], [5.937, 8.055, 4.101], [10.144, 1.681, 2.478], [1.049, 2.629, 7.447], [6.435, 13.552, 7.329], [0.767, 2.996, 0.905], [2.711, 10.152, 4.202], [3.279, 5.752, 13.112], [3.616, 6.064, 9.314], [2.352, 12.465, 13.773], [4.026, 8.427, 6.933], [11.936, 13.72, 13.93], [12.662, 11.942, 2.555], [3.093, 0.152, 10.176], [12.651, 10.465, 13.131], [8.853, 0.776, 13.142], [10.0, 11.138, 0.356], [11.501, 6.814, 1.886], [13.405, 3.189, 2.229], [5.822, 4.656, 4.249], [12.467, 4.483, 6.597], [0.429, 6.519, 10.795], [8.948, 11.23, 11.879], [7.973, 6.963, 6.808], [8.637, 0.62, 10.783], [12.851, 8.275, 7.458], [14.077, 14.182, 0.294], [6.387, 5.295, 12.062], [10.394, 5.277, 3.75], [0.516, 0.358, 8.156], [5.273, 3.365, 9.386], [0.467, 11.951, 6.484], [12.888, 11.399, 9.568], [6.086, 7.751, 1.714], [10.652, 14.082, 10.423], [9.166, 8.15, 4.917], [4.078, 2.038, 6.099], [2.515, 5.268, 5.763], [2.548, 8.187, 8.794], [1.75, 3.176, 11.164], [11.337, 6.9, 8.744], [11.609, 1.02, 6.635], [5.362, 14.142, 12.983], [0.336, 0.137, 3.856], [3.861, 8.93, 11.644], [5.848, 13.512, 5.057], [6.159, 10.271, 4.519], [3.091, 6.849, 2.117], [6.391, 3.252, 2.372], [5.987, 3.024, 11.588], [0.655, 9.916, 5.384], [12.731, 4.918, 12.989], [2.313, 11.902, 2.759], [11.974, 1.346, 11.164], [1.94, 11.729, 8.366], [8.775, 7.98, 13.658], [4.749, 11.089, 11.196], [13.691, 8.471, 13.753], [7.422, 9.46, 12.448], [5.346, 13.553, 1.879], [9.649, 4.107, 10.7]]}}, "run_times": ["melt and quench on a learned NEP in LAMMPS, and an anneal on PET-MAD-S 1.6, 6 runs (97 to 104 atoms): 695 to 974 s each on 4 vCPUs (AMD EPYC, Intel Xeon).", "r²SCAN+rVV10 relaxation in VASP, 6 runs (97 to 104 atoms): 569 to 1,735 s each on 16 vCPUs (Intel Xeon).", "r²SCAN response to a field in VASP, with no result: 119 s on 16 vCPUs (AMD EPYC).", "r²SCAN+rVV10 elastic constants in VASP, 5 runs (97 to 104 atoms): 651 to 1,185 s each on 16 vCPUs (AMD EPYC, Intel Xeon).", "HSE06 levels in VASP, 3 runs (97 to 104 atoms): 146 to 251 s each on 16 vCPUs (AMD EPYC, Intel Xeon).", "r²SCAN optical spectrum in VASP, 3 runs (97 to 104 atoms): 524 to 769 s each on 16 vCPUs (AMD EPYC, Intel Xeon).", "r²SCAN response to a field in VASP, 2 runs (97 to 103 atoms): 1,177 to 1,914 s each on 16 vCPUs (AMD EPYC, Intel Xeon).", "r²SCAN+rVV10 force constants in VASP, 2 runs (97 to 103 atoms): 602 to 726 s each on 16 vCPUs (AMD EPYC)."]}